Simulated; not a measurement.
{"formula": "BaSrCaWO6", "space_group": "P222", "property": "effective masses", "method": {"name": "r²SCAN without spin–orbit coupling or phonons, as the bare bands' conductivity masses, averaged over each edge's carriers at 300 K", "program": "The DFT code and BoltzTraP2 26.3.1", "known_error": "We have no test on bands as narrow as its holes', whose masses depend strongly on the functional, and whose real carriers often hop as small polarons, while in our tests the electrons' masses of 12 semiconductors were 8% off HSE06's."}, "notes": ["A carrier's mass is the harmonic mean over directions.", "The distance to the next band is the least at one k-point, among the states within 0.1 eV of the edge.", "The remaining notes are on the crystal's structure and ground state.", "In a wide-gap oxide of Ti, V, Nb, Ta, Mo or W, the gap in r²SCAN is typically 0 to 15% below the measured edge of absorption, by our tests."], "values": {"electron_mass_mₑ": 1.1, "electron_masses_by_direction_mₑ": {"along b": 0.95, "along a": 1.1, "along c": 1.6}, "electron_density_of_states_mass_mₑ": 1.1, "effective_density_of_conduction_states_at_300_K_per_cm3": 3e+19, "conduction_bottom_at": "Γ", "distance_to_the_next_conduction_band_eV": 0.06, "hole_mass_mₑ": 3.7, "hole_masses_by_direction_mₑ": {"along b": 3.0, "along a": 3.2, "along c": 6.0}, "hole_density_of_states_mass_mₑ": 4.5, "effective_density_of_valence_states_at_300_K_per_cm3": 2.4e+20, "valence_top_at": "Γ", "distance_to_the_next_valence_band_eV": 0.0}, "structure": {"cell": {"a": 8.331, "b": 8.328, "c": 8.294}, "sites": [["Ba", "1a", 0, 0, 0], ["Ba", "1b", 0.5, 0, 0], ["Ba", "1d", 0, 0, 0.5], ["Ba", "1h", 0.5, 0.5, 0.5], ["Sr", "1c", 0, 0.5, 0], ["Sr", "1e", 0.5, 0.5, 0], ["Sr", "1f", 0.5, 0, 0.5], ["Sr", "1g", 0, 0.5, 0.5], ["Ca", "4u", 0.251, 0.2507, 0.7497], ["W", "4u", 0.2494, 0.2548, 0.2514], ["O", "4u", 0.0211, 0.2415, 0.281], ["O", "4u", 0.232, 0.4806, 0.2888], ["O", "4u", 0.2179, 0.284, 0.0224], ["O", "4u", 0.2598, 0.0242, 0.2227], ["O", "4u", 0.2882, 0.2193, 0.4773], ["O", "4u", 0.4772, 0.2755, 0.215]], "relaxed_in": "r²SCAN", "starting_structure": "a calculated one from the Materials Project"}, "ground_state": {"method": "r²SCAN", "program": "dft", "energy_above_hull_meV_per_atom": 16, "magnetic_order": "none"}, "run_times": {"this_property": ["r²SCAN single point with band energies, 5 runs (40 atoms, 3×3×3 k-mesh): from 16 s (bands at 26 k-points) to 4.4 min (bands at 320 k-points) on 16 vCPUs, summing to 13 min.", "BoltzTraP2, band interpolation and Boltzmann transport (40 atoms, 18 bands, 389 irreducible k-points): 6 s on 4 vCPUs (AMD EPYC).", "Together these used 3.6 vCPU-hours."]}}